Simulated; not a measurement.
{"formula": "Ag6SbF12", "space_group": "R-3", "property": "Bader charges", "method": {"name": "r²SCAN, with Bader's analysis of the density", "program": "our DFT code", "known_error": "In our tests on over 100 crystals, our DFT code's and VASP's mean charges of an element differed by 0.01 e in the median, and by about 0.3 e at most, in perchlorates, where our DFT code's match a calculation with all the electrons."}, "notes": ["A Bader charge is not an oxidation state: in a salt it's usually smaller, and in an alloy it also counts how the atoms share the space.", "Our own script averages the atoms' charges, and gives any maximum of the density on a bond between two like atoms of a non-metal or metalloid to those atoms.", "Electrons between the atoms, as in an electride, count as an atom's unless the density has a maximum there.", "The values leave out spin–orbit coupling.", "The remaining notes are on the crystal's structure and ground state.", "Without a U, r²SCAN can turn an insulating oxide or halide with moments into a metal.", "r²SCAN can give a metal moments that are too large, or that the real one lacks, and can choose the wrong order."], "caution": "The crystal's structure or ground state is in some doubt; see the notes after the results.", "structure": {"cell": {"a": 10.209, "c": 9.985}, "sites": [["Ag", "18f", 0.0311, 0.2402, 0.6384], ["Sb", "3a", 0, 0, 0], ["F", "18f", 0.0158, 0.2316, 0.3947], ["F", "18f", 0.0622, 0.1738, 0.8905]], "relaxed_in": "r²SCAN", "starting_structure": "a calculated one from the Alexandria database"}, "values": {"mean_charges_e": {"Ag": 0.88, "Sb": 3.37, "F": -0.72}, "mean_basin_volumes_Å3": {"Ag": 19.9, "Sb": 8.3, "F": 14.4}}, "ground_state": {"method": "r²SCAN", "program": "our DFT code", "energy_above_hull_meV_per_atom": 34, "magnetic_order": "ferromagnetic", "kind_of_order_is_decided_in_this_method": false}, "notes_on_the_results": {"notes": ["The remaining notes are on the crystal's structure and ground state.", "The magnetic order is undecided, since a rougher run with opposed spins, which are slight within the atomic spheres, ended near or below parallel spins and wasn't followed up.", "The ground state's Fermi level lies about 0.2 eV below a gap of about 0.9 eV, with 1 hole between them for every 19 atoms."]}, "run_times": {"this_property": ["Our DFT code, r²SCAN single point with Bader charges (19 atoms, 320 k-points, spin-polarised): 61 s on 16 vCPUs (AMD EPYC)."]}}